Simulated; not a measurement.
{"formula": "Y3Cu3Sb4", "space_group": "I-43d", "property": "point defect", "of": {"defect": "Mg on Cu's site"}, "method": {"name": "r²SCAN supercell at one k-point, searched from several starting structures in PBEsol, corrected for its size, and set against HSE06's band edges", "program": "VASP 6.6.1, with our DFT code for the band edges and the permittivity, and pydefect 0.10.1 for the correction"}, "notes": ["Only the nearest neighbours are listed, so longer bonds may be left out."], "caution": "Some of these results are doubtful; see the notes after them.", "values": {"host_band_gap_eV": 0.63, "stable_charges": [1, 0], "transition_levels": [{"charges": "+1/0", "above_valence_band_eV": 0.62, "below_conduction_band_eV": 0.01, "kind": "shallow donor"}], "formation_energy_with_fermi_level_at_valence_band_top_eV": {"+1": 1.8, "0": 2.43}, "formation_energy_with_fermi_level_in_mid_gap_eV": 2.12, "growth_for_these_energies": {"favours_the_defect": "most", "chemical_potentials_from_elements_at_0_K_eV": {"Mg": -1.01, "Cu": 0.0}, "in_equilibrium_with": ["the phases into which the crystal would decompose, in its place", "elemental Cu", "solid YSb from the Materials Project", "solid YCuSb₂ from the Materials Project", "solid MgCuSb from the Materials Project"]}}, "structure": {"cell": {"a": 9.569}, "sites": [["Y", "12a", 0.375, 0, 0.25], ["Cu", "12b", 0.875, 0, 0.25], ["Sb", "16c", 0.0782, 0.0782, 0.0782]], "relaxed_in": "r²SCAN", "starting_structure": "a calculated one from the Materials Project"}, "ground_state": {"method": "r²SCAN", "program": "our DFT code", "energy_above_hull_meV_per_atom": 8, "magnetic_order": "none"}, "notes_on_the_results": {"notes": ["Charges from +1 to −1 were calculated, in a supercell of 60 atoms whose images lie 9.6 Å apart. There, at one mean-value k-point, away from Γ, VASP relaxed ten defect structures with PBEsol, and then, with r²SCAN, the best at each charge that the defect held. A relaxation stops, often at its first step in the second functional, once it is predicted to gain under 4 meV more in the first or 8 meV in the second, and that gain is counted. One that runs out of steps may have up to 50 meV left. The size correction (after Kumagai and Oba) uses a static permittivity of 28, from our DFT code's perturbation theory with r²SCAN. That functional gives this crystal a direct gap of only 0.48 eV, so the permittivity is a rough one, from a coarse k-mesh that avoids the points of high symmetry.", "Aligned by the mean electrostatic potential, HSE06's valence-band top lies 0.18 eV below r²SCAN's, and its conduction-band bottom 0.02 eV above r²SCAN's, whose gap is 0.44 eV with the supercell's settings. These values leave out spin–orbit coupling, which narrows the ground state's gap by 0.09 eV. Unless it is said below, a deep level stays put while those edges move, so its depth changes by that edge's shift.", "The level (+1/0) is shallow: no deeper state of its electron was found by a search that began in PBEsol, and a hydrogen-like model with a calculated band mass of 0.29 free-electron masses binds it by under 0.01 eV.", "At a charge of +1, it has 4 Sb at 2.73 Å and 4 Y at 3.07 to 3.10 Å, where Cu had 4 Sb at 2.65 Å and 4 Y at 2.93 Å.", "These energies put the crystal 8 meV per atom above its competing phases of other formulas, which is within the functional's error, so it is taken as level with them, which narrows the chemical potentials' range or fixes them.", "At a charge of −1 the extra electrons spread widely from each of the search's usual starting structures that settled in PBEsol, whose conduction band lies too low. So four distorted starting structures were relaxed again at a k-point where that band lies 0.39 eV higher. None gave a settled structure with those electrons localised in the gap. A DX centre isn't ruled out.", "The remaining notes are on the crystal's structure and ground state.", "In r²SCAN, a gap as narrow as this crystal's is often half the real one, or less."], "on_the_method": {"known_error": "Twenty donors' levels were 0.15 eV from measured ones on average, but the seven deeper than 0.1 eV were 0.4 off and the worst 1.4; formation energies were 0.5 eV off for Schottky and Frenkel pairs, nearly all in halides, and a like calculation of neutral oxygen vacancies was 0.8 eV off."}}, "run_times": {"this_property": ["Our DFT code, r²SCAN single point (20 atoms, 3×3×3 k-mesh): 8 s on 4 vCPUs (Intel Xeon 6975P-C).", "Our DFT code, HSE06 single point with band energies (20 atoms, 32 k-points, bands at 1 k-point): 2.5 min on 16 vCPUs (AMD EPYC).", "Our DFT code, r²SCAN single point with band energies (20 atoms, 4×4×4 k-mesh, bands at 4 k-points): 22 s on 4 vCPUs (AMD EPYC).", "Our DFT code, r²SCAN DFPT permittivity and Born charges with their ground state (20 atoms, 3×3×3 k-mesh): 4.9 min on 16 vCPUs (AMD EPYC).", "Our DFT code, r²SCAN DFPT Γ-point phonons with their ground state (20 atoms, 3×3×3 k-mesh): 21 min on 16 vCPUs (AMD EPYC).", "pydefect, finite-size charge corrections, 9 runs: 2 s each on 4 vCPUs (Intel Xeon), summing to 18 s.", "Its runs, timed or not, include those on the perfect crystal, and any on an element, but not those behind its hull of competing phases."]}}